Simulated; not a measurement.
{"material": "amorphous Al₀.₅Ti₀.₅O₁.₅N₀.₁₇ on GaN", "family": "amorphous insulators on GaN and silicon carbide", "design": {"channel": "GaN", "host": "Al", "guest": "Ti", "share": 0.5, "nitrogen": 0.1}, "what": "one periodic stack of amorphous Al₀.₅Ti₀.₅O₁.₅N₀.₁₇ and GaN(0001), with two interfaces", "formula": "Al22Ga120Ti22H18N128O74", "method": "Quenched from the melt with the learned potential PET-MAD, and partly relaxed in r²SCAN with the channel's inner planes held. The barriers use this stack's line-up, HSE06 edges for the channel, and dielectric-dependent PBE0 edges for the vibrating glass. The channel is two mirrored halves, whose backs are capped with hydrogen and face each other across a gap.", "check_against_measurements": {"summary": "Barriers for holes were compared with 18 photoemission values from three groups, mostly of simple oxides on GaN. A change of insulator within one group's values was 0.63 eV off, against 1.03 eV for predicting no change, but among the metal oxides alone it was hardly better than predicting no change. Barriers for electrons failed the same check (1.6 eV off, no better than no change), and oxynitrides, the interface's own dipole and the other properties are unchecked.", "properties": {"barrier for holes": {"bar": "missed, with an error in a change of 0.63 eV, where 0.5 was allowed and predicting no change gives 1.03", "least_change_taken_as_resolved": "0.65 eV"}}, "failed": {"barrier for electrons": "an error in a change of 1.63 eV, against a bar of 0.50 and 1.60 for predicting no change"}}, "known_limit": "Against 12 measured cases on GaN and SiC, ten of this method's conduction edges were within about 0.8 eV, as often high as low. MgO's was about 3 eV too low, and that of an oxide of Al and Ti 1.5 eV too high. So a change in the barrier for electrons between insulators was no better than predicting none.", "caveats": ["By our own rule, a cell is partly crystallised if its cations' strongest Bragg peak is over half a perfect crystal's. Glassy ones have 0.15 to 0.4 of it, and some lie between.", "The hybrid's gaps of these glasses can miss those of real films by about 2 eV either way. Silica's is 9.9 eV against a measured 8.9 (Afanas'ev and Stesmans, 2000), and MgO's barriers on GaN are 2.3 eV for holes and 0.1 for electrons, against a measured 1.2 and 2.8 (Supardan and colleagues, 2019)."], "why_null": "On GaN, this method put the conduction edge about 3 eV too low for MgO, and 1.5 eV too high for an oxide of Al and Ti, so it gives no barrier for electrons for insulators like those.", "against_photoemission": "This very pair wasn't compared. In the check's Al₀.₆₄Ti₀.₃₆O₁.₆₈ on GaN, the insulator's conduction edge over the channel's valence edge is 1.55 eV above one group's measured value, and the barrier for holes is 0.66 eV above one group's measured value. Nitrogen moves the valence edge, and this design may miss by another amount.", "quench_ps": 13.8, "partly_crystallised": false, "strongest_bragg_peak_of_the_cations": 0.26, "barriers_ev": {"electrons": null, "holes": 1.042}, "r2scan_gap_at_one_k_point_ev": 1.613, "largest_force_left_ev_angstrom": 0.179, "structure_from_learned_potential": {"lattice_angstrom": [[9.567, 5.524, 0.0], [-9.567, 5.524, 0.0], [0.0, 0.0, 45.441]], "sites_fractional": [["Ga", 0.9998, 0.5028, 0.6162], ["Ga", 0.1672, 0.834, 0.6162], ["Ga", 0.0001, 0.0062, 0.6166], ["Ga", 0.1717, 0.3411, 0.6138], ["Ga", 0.3377, 0.6733, 0.6146], ["Ga", 0.3325, 0.1701, 0.6188], ["Ga", 0.5038, 0.5028, 0.6183], ["Ga", 0.6672, 0.835, 0.6168], ["Ga", 0.5005, 0.0007, 0.6204], ["Ga", 0.6647, 0.336, 0.616], ["Ga", 0.8342, 0.6694, 0.6197], ["Ga", 0.8338, 0.1673, 0.616], ["N", 0.1654, 0.6671, 0.6022], ["N", 0.333, 0.0034, 0.6047], ["N", 0.1686, 0.1694, 0.6027], ["N", 0.3401, 0.5043, 0.6013], ["N", 0.5059, 0.8411, 0.6024], ["N", 0.498, 0.3335, 0.6035], ["N", 0.6697, 0.6684, 0.6036], ["N", 0.8332, 0.0026, 0.6025], ["N", 0.6672, 0.1696, 0.6036], ["N", 0.8326, 0.5042, 0.6033], ["N", 0.9987, 0.8369, 0.6044], ["N", 0.0001, 0.3361, 0.603], ["Ga", 0.1666, 0.6665, 0.5597], ["Ga", 0.3342, 0.001, 0.5611], ["Ga", 0.1675, 0.1665, 0.56], ["Ga", 0.3353, 0.501, 0.5595], ["Ga", 0.5015, 0.8352, 0.5602], ["Ga", 0.4991, 0.3334, 0.5604], ["Ga", 0.667, 0.6665, 0.5607], ["Ga", 0.833, 1.0, 0.5599], ["Ga", 0.6659, 0.1663, 0.5606], ["Ga", 0.833, 0.501, 0.5603], ["Ga", 0.999, 0.8332, 0.5608], ["Ga", 0.9996, 0.3336, 0.5598], ["N", 0.0, 0.5, 0.5462], ["N", 0.1667, 0.8333, 0.5462], ["N", 0.0, 0.0, 0.5462], ["N", 0.1667, 0.3333, 0.5462], ["N", 0.3333, 0.6667, 0.5462], ["N", 0.3333, 0.1667, 0.5462], ["N", 0.5, 0.5, 0.5462], ["N", 0.6667, 0.8333, 0.5462], ["N", 0.5, 0.0, 0.5462], ["N", 0.6667, 0.3333, 0.5462], ["N", 0.8333, 0.6667, 0.5462], ["N", 0.8333, 0.1667, 0.5462], ["Ga", 0.0, 0.5, 0.5031], ["Ga", 0.1667, 0.8333, 0.5031], ["Ga", 0.0, 0.0, 0.5031], ["Ga", 0.1667, 0.3333, 0.5031], ["Ga", 0.3333, 0.6667, 0.5031], ["Ga", 0.3333, 0.1667, 0.5031], ["Ga", 0.5, 0.5, 0.5031], ["Ga", 0.6667, 0.8333, 0.5031], ["Ga", 0.5, 0.0, 0.5031], ["Ga", 0.6667, 0.3333, 0.5031], ["Ga", 0.8333, 0.6667, 0.5031], ["Ga", 0.8333, 0.1667, 0.5031], ["N", 0.1667, 0.6667, 0.4891], ["N", 0.3333, 1.0, 0.4891], ["N", 0.1667, 0.1667, 0.4891], ["N", 0.3333, 0.5, 0.4891], ["N", 0.5, 0.8333, 0.4891], ["N", 0.5, 0.3333, 0.4891], ["N", 0.6667, 0.6667, 0.4891], ["N", 0.8333, 1.0, 0.4891], ["N", 0.6667, 0.1667, 0.4891], ["N", 0.8333, 0.5, 0.4891], ["N", 0.0, 0.8333, 0.4891], ["N", 1.0, 0.3333, 0.4891], ["Ga", 0.1667, 0.6667, 0.446], ["Ga", 0.3333, 1.0, 0.446], ["Ga", 0.1667, 0.1667, 0.446], ["Ga", 0.3333, 0.5, 0.446], ["Ga", 0.5, 0.8333, 0.446], ["Ga", 0.5, 0.3333, 0.446], ["Ga", 0.6667, 0.6667, 0.446], ["Ga", 0.8333, 1.0, 0.446], ["Ga", 0.6667, 0.1667, 0.446], ["Ga", 0.8333, 0.5, 0.446], ["Ga", 0.0, 0.8333, 0.446], ["Ga", 1.0, 0.3333, 0.446], ["N", 0.0, 0.5, 0.4319], ["N", 0.1667, 0.8333, 0.4319], ["N", 0.0, 0.0, 0.4319], ["N", 0.1667, 0.3333, 0.4319], ["N", 0.3333, 0.6667, 0.4319], ["N", 0.3333, 0.1667, 0.4319], ["N", 0.5, 0.5, 0.4319], ["N", 0.6667, 0.8333, 0.4319], ["N", 0.5, 0.0, 0.4319], ["N", 0.6667, 0.3333, 0.4319], ["N", 0.8333, 0.6667, 0.4319], ["N", 0.8333, 0.1667, 0.4319], ["Ga", 0.0, 0.5, 0.3888], ["Ga", 0.1667, 0.8333, 0.3888], ["Ga", 0.0, 0.0, 0.3888], ["Ga", 0.1667, 0.3333, 0.3888], ["Ga", 0.3333, 0.6667, 0.3888], ["Ga", 0.3333, 0.1667, 0.3888], ["Ga", 0.5, 0.5, 0.3888], ["Ga", 0.6667, 0.8333, 0.3888], ["Ga", 0.5, 0.0, 0.3888], ["Ga", 0.6667, 0.3333, 0.3888], ["Ga", 0.8333, 0.6667, 0.3888], ["Ga", 0.8333, 0.1667, 0.3888], ["N", 0.1667, 0.6667, 0.3747], ["N", 0.3333, 1.0, 0.3747], ["N", 0.1667, 0.1667, 0.3747], ["N", 0.3333, 0.5, 0.3747], ["N", 0.5, 0.8333, 0.3747], ["N", 0.5, 0.3333, 0.3747], ["N", 0.6667, 0.6667, 0.3747], ["N", 0.8333, 1.0, 0.3747], ["N", 0.6667, 0.1667, 0.3747], ["N", 0.8333, 0.5, 0.3747], ["N", 0.0, 0.8333, 0.3747], ["N", 1.0, 0.3333, 0.3747], ["H", 0.3333, 1.0, 0.3523], ["H", 0.1667, 0.1667, 0.3523], ["H", 0.3333, 0.5, 0.3523], ["H", 0.5, 0.8333, 0.3523], ["H", 0.6667, 0.6667, 0.3523], ["H", 0.6667, 0.1667, 0.3523], ["H", 0.8333, 0.5, 0.3523], ["H", 0.0, 0.8333, 0.3523], ["H", 1.0, 0.3333, 0.3523], ["Ga", 0.9961, 0.4962, 0.0018], ["Ga", 0.1634, 0.8308, 0.0024], ["Ga", 0.9963, 0.998, 0.9988], ["Ga", 0.1657, 0.332, 0.0002], ["Ga", 0.33, 0.667, 0.0011], ["Ga", 0.3334, 0.1617, 0.0012], ["Ga", 0.4938, 0.493, 0.9985], ["Ga", 0.6618, 0.8251, 0.9983], ["Ga", 0.4975, 0.9956, 0.0021], ["Ga", 0.6663, 0.3318, 0.9977], ["Ga", 0.8374, 0.6697, 0.0012], ["Ga", 0.8233, 0.16, 0.9961], ["N", 0.1617, 0.6633, 0.0153], ["N", 0.3304, 0.9963, 0.0159], ["N", 0.1669, 0.1663, 0.0132], ["N", 0.3321, 0.4997, 0.014], ["N", 0.4989, 0.8284, 0.0146], ["N", 0.4999, 0.3315, 0.0135], ["N", 0.6641, 0.6593, 0.0133], ["N", 0.8265, 0.9959, 0.0124], ["N", 0.6626, 0.166, 0.0138], ["N", 0.8304, 0.497, 0.0143], ["N", 0.9993, 0.8348, 0.0158], ["N", 0.9947, 0.3264, 0.013], ["Ga", 0.1661, 0.6664, 0.0578], ["Ga", 0.3332, 0.9998, 0.058], ["Ga", 0.1665, 0.1662, 0.0567], ["Ga", 0.3337, 0.4999, 0.057], ["Ga", 0.5005, 0.8326, 0.0573], ["Ga", 0.5009, 0.3337, 0.0566], ["Ga", 0.6661, 0.6656, 0.0565], ["Ga", 0.8321, 0.9996, 0.0558], ["Ga", 0.667, 0.1675, 0.0566], ["Ga", 0.8324, 0.4993, 0.0571], ["Ga", 0.9999, 0.8339, 0.0577], ["Ga", 0.9986, 0.3314, 0.0565], ["N", 0.0, 0.5, 0.0712], ["N", 0.1667, 0.8333, 0.0712], ["N", 0.0, 0.0, 0.0712], ["N", 0.1667, 0.3333, 0.0712], ["N", 0.3333, 0.6667, 0.0712], ["N", 0.3333, 0.1667, 0.0712], ["N", 0.5, 0.5, 0.0712], ["N", 0.6667, 0.8333, 0.0712], ["N", 0.5, 0.0, 0.0712], ["N", 0.6667, 0.3333, 0.0712], ["N", 0.8333, 0.6667, 0.0712], ["N", 0.8333, 0.1667, 0.0712], ["Ga", 0.0, 0.5, 0.1143], ["Ga", 0.1667, 0.8333, 0.1143], ["Ga", 0.0, 0.0, 0.1143], ["Ga", 0.1667, 0.3333, 0.1143], ["Ga", 0.3333, 0.6667, 0.1143], ["Ga", 0.3333, 0.1667, 0.1143], ["Ga", 0.5, 0.5, 0.1143], ["Ga", 0.6667, 0.8333, 0.1143], ["Ga", 0.5, 0.0, 0.1143], ["Ga", 0.6667, 0.3333, 0.1143], ["Ga", 0.8333, 0.6667, 0.1143], ["Ga", 0.8333, 0.1667, 0.1143], ["N", 0.1667, 0.6667, 0.1284], ["N", 0.3333, 1.0, 0.1284], ["N", 0.1667, 0.1667, 0.1284], ["N", 0.3333, 0.5, 0.1284], ["N", 0.5, 0.8333, 0.1284], ["N", 0.5, 0.3333, 0.1284], ["N", 0.6667, 0.6667, 0.1284], ["N", 0.8333, 1.0, 0.1284], ["N", 0.6667, 0.1667, 0.1284], ["N", 0.8333, 0.5, 0.1284], ["N", 0.0, 0.8333, 0.1284], ["N", 1.0, 0.3333, 0.1284], ["Ga", 0.1667, 0.6667, 0.1715], ["Ga", 0.3333, 1.0, 0.1715], ["Ga", 0.1667, 0.1667, 0.1715], ["Ga", 0.3333, 0.5, 0.1715], ["Ga", 0.5, 0.8333, 0.1715], ["Ga", 0.5, 0.3333, 0.1715], ["Ga", 0.6667, 0.6667, 0.1715], ["Ga", 0.8333, 1.0, 0.1715], ["Ga", 0.6667, 0.1667, 0.1715], ["Ga", 0.8333, 0.5, 0.1715], ["Ga", 0.0, 0.8333, 0.1715], ["Ga", 1.0, 0.3333, 0.1715], ["N", 0.0, 0.5, 0.1856], ["N", 0.1667, 0.8333, 0.1856], ["N", 0.0, 0.0, 0.1856], ["N", 0.1667, 0.3333, 0.1856], ["N", 0.3333, 0.6667, 0.1856], ["N", 0.3333, 0.1667, 0.1856], ["N", 0.5, 0.5, 0.1856], ["N", 0.6667, 0.8333, 0.1856], ["N", 0.5, 0.0, 0.1856], ["N", 0.6667, 0.3333, 0.1856], ["N", 0.8333, 0.6667, 0.1856], ["N", 0.8333, 0.1667, 0.1856], ["Ga", 0.0, 0.5, 0.2286], ["Ga", 0.1667, 0.8333, 0.2286], ["Ga", 0.0, 0.0, 0.2286], ["Ga", 0.1667, 0.3333, 0.2286], ["Ga", 0.3333, 0.6667, 0.2286], ["Ga", 0.3333, 0.1667, 0.2286], ["Ga", 0.5, 0.5, 0.2286], ["Ga", 0.6667, 0.8333, 0.2286], ["Ga", 0.5, 0.0, 0.2286], ["Ga", 0.6667, 0.3333, 0.2286], ["Ga", 0.8333, 0.6667, 0.2286], ["Ga", 0.8333, 0.1667, 0.2286], ["N", 0.1667, 0.6667, 0.2427], ["N", 0.3333, 1.0, 0.2427], ["N", 0.1667, 0.1667, 0.2427], ["N", 0.3333, 0.5, 0.2427], ["N", 0.5, 0.8333, 0.2427], ["N", 0.5, 0.3333, 0.2427], ["N", 0.6667, 0.6667, 0.2427], ["N", 0.8333, 1.0, 0.2427], ["N", 0.6667, 0.1667, 0.2427], ["N", 0.8333, 0.5, 0.2427], ["N", 0.0, 0.8333, 0.2427], ["N", 1.0, 0.3333, 0.2427], ["H", 0.3333, 1.0, 0.2652], ["H", 0.1667, 0.1667, 0.2652], ["H", 0.3333, 0.5, 0.2652], ["H", 0.5, 0.8333, 0.2652], ["H", 0.6667, 0.6667, 0.2652], ["H", 0.6667, 0.1667, 0.2652], ["H", 0.8333, 0.5, 0.2652], ["H", 0.0, 0.8333, 0.2652], ["H", 1.0, 0.3333, 0.2652], ["O", 0.4249, 0.908, 0.728], ["O", 0.8929, 0.9357, 0.7069], ["N", 0.5336, 0.1528, 0.9158], ["O", 0.1356, 0.2752, 0.7847], ["O", 0.8159, 0.3225, 0.7102], ["Ti", 0.8175, 0.6653, 0.78], ["Ti", 0.3398, 0.6988, 0.8967], ["Al", 0.4593, 0.0308, 0.8839], ["O", 0.1011, 0.6071, 0.7074], ["O", 0.8293, 0.6607, 0.6625], ["O", 0.3413, 0.5409, 0.9181], ["O", 0.3513, 0.0788, 0.8665], ["Al", 0.0317, 0.3219, 0.8103], ["Ti", 0.534, 0.6246, 0.9333], ["N", 0.4821, 0.9846, 0.7916], ["O", 0.1771, 0.9749, 0.9172], ["O", 0.3232, 0.5305, 0.7038], ["Al", 0.997, 0.9013, 0.7357], ["O", 0.5409, 0.7583, 0.897], ["O", 0.599, 0.841, 0.7627], ["O", 0.7221, 0.8399, 0.6562], ["O", 0.134, 0.5793, 0.9058], ["Ti", 0.0121, 0.6701, 0.6799], ["O", 0.4555, 0.9527, 0.9633], ["O", 0.0476, 0.3866, 0.7413], ["O", 0.9003, 0.5497, 0.7567], ["O", 0.8871, 0.6821, 0.9616], ["O", 0.3734, 0.1506, 0.961], ["O", 0.5604, 0.6806, 0.8382], ["O", 0.8581, 0.5383, 0.906], ["Al", 0.7601, 0.6147, 0.8882], ["Ti", 0.9688, 0.1959, 0.8828], ["Al", 0.2056, 0.5399, 0.7292], ["O", 0.5046, 0.4038, 0.7167], ["Al", 0.5935, 0.7749, 0.8016], ["O", 0.3516, 0.6661, 0.6531], ["O", 0.0074, 0.0601, 0.656], ["Al", 0.1622, 0.2013, 0.6716], ["Ti", 0.9527, 0.4604, 0.8872], ["O", 0.1109, 0.2196, 0.7065], ["Ti", 0.5344, 0.0278, 0.6973], ["O", 0.1879, 0.7645, 0.8146], ["Al", 0.4664, 0.5408, 0.7247], ["O", 0.4036, 0.6948, 0.7984], ["Ti", 0.95, 0.9069, 0.8816], ["O", 0.0707, 0.8274, 0.7645], ["Al", 0.837, 0.004, 0.6761], ["O", 0.9855, 0.4914, 0.959], ["O", 0.8252, 0.9962, 0.8809], ["Ti", 0.3354, 0.9683, 0.9409], ["Al", 0.6761, 0.6754, 0.6748], ["O", 0.8932, 0.3181, 0.7897], ["Ti", 0.8113, 0.3169, 0.6727], ["O", 0.6333, 0.2108, 0.8217], ["Al", 0.5346, 0.1691, 0.7874], ["Ti", 0.6589, 0.8486, 0.8653], ["O", 0.7083, 0.4778, 0.8004], ["Ti", 0.5028, 0.2839, 0.9354], ["O", 0.5057, 0.1894, 0.703], ["O", 0.4557, 0.4535, 0.9573], ["N", 0.6881, 0.3584, 0.9548], ["O", 0.1988, 0.3599, 0.6542], ["Al", 0.2459, 0.1082, 0.8903], ["O", 0.3584, 0.8716, 0.9062], ["O", 0.7754, 0.7627, 0.8662], ["O", 0.6942, 0.9865, 0.7018], ["Ti", 0.097, 0.8551, 0.8218], ["Al", 0.0261, 0.8612, 0.9428], ["O", 0.6135, 0.7562, 0.9602], ["Al", 0.5952, 0.0295, 0.8252], ["O", 0.13, 0.7868, 0.6555], ["O", 0.1144, 0.3214, 0.9053], ["O", 0.6553, 0.3333, 0.6581], ["N", 0.6651, 0.48, 0.8562], ["O", 0.1813, 0.0402, 0.8114], ["Al", 0.4996, 0.326, 0.6783], ["N", 0.4985, 0.9984, 0.6606], ["O", 0.9081, 0.7494, 0.8113], ["Ti", 0.1479, 0.5038, 0.9424], ["O", 0.8316, 0.8049, 0.7538], ["Al", 0.3469, 0.5211, 0.6665], ["O", 0.6841, 0.9321, 0.8223], ["O", 0.2312, 0.6786, 0.7552], ["O", 0.9054, 0.7896, 0.9118], ["O", 0.833, 0.1661, 0.6582], ["O", 0.8631, 0.0903, 0.7479], ["Ti", 0.858, 0.3603, 0.7542], ["Al", 0.5144, 0.2696, 0.737], ["Ti", 0.0429, 0.2077, 0.7432], ["O", 0.325, 0.2053, 0.6607], ["O", 0.5596, 0.9821, 0.8622], ["O", 0.1112, 0.0743, 0.7512], ["O", 0.1676, 0.8458, 0.9615], ["Al", 0.72, 0.2182, 0.9319], ["O", 0.6281, 0.5567, 0.9143], ["Al", 0.2646, 0.3547, 0.9267], ["O", 0.9543, 0.4839, 0.6574], ["Ti", 0.7358, 0.8992, 0.7324], ["O", 0.784, 0.1496, 0.9574], ["O", 0.2783, 0.6465, 0.9615], ["Ti", 0.0778, 0.6951, 0.7438], ["Ti", 0.4262, 0.8442, 0.7646], ["O", 0.3134, 0.6815, 0.8593], ["O", 0.3502, 0.5101, 0.7544], ["O", 0.622, 0.6929, 0.7115], ["Ti", 0.7464, 0.4051, 0.8334], ["O", 0.6439, 0.652, 0.7894], ["N", 0.4072, 0.2078, 0.7698], ["Ti", 0.578, 0.5309, 0.8255], ["O", 0.6591, 0.2663, 0.7569], ["O", 0.175, 0.4917, 0.8112], ["Al", 0.3162, 0.491, 0.7919], ["O", 0.4004, 0.4158, 0.8117], ["Ti", 0.2338, 0.1652, 0.7835], ["Al", 0.2626, 0.666, 0.8231], ["O", 0.0244, 0.7845, 0.7118], ["O", 0.9878, 0.2513, 0.8452], ["O", 0.3463, 0.2711, 0.9102], ["N", 0.5135, 0.5072, 0.6609], ["O", 0.9247, 0.4775, 0.8479], ["O", 0.1695, 0.3549, 0.9592], ["N", 0.8503, 0.2788, 0.8989], ["Al", 0.8475, 0.5235, 0.9457], ["O", 0.0528, 0.8505, 0.8595], ["O", 0.9974, 0.9834, 0.9599], ["O", 0.0868, 0.1003, 0.879]]}, "structure_after_r2scan": {"lattice_angstrom": [[9.567, 5.524, 0.0], [-9.567, 5.524, 0.0], [0.0, 0.0, 45.441]], "sites_fractional": [["Ga", 0.9997, 0.5015, 0.6162], ["Ga", 0.167, 0.8323, 0.6168], ["Ga", 0.9998, 0.0045, 0.6171], ["Ga", 0.1713, 0.3395, 0.6143], ["Ga", 0.3376, 0.6715, 0.6152], ["Ga", 0.3321, 0.1684, 0.6188], ["Ga", 0.5038, 0.5005, 0.6185], ["Ga", 0.6676, 0.8329, 0.6174], ["Ga", 0.5004, 0.9981, 0.6203], ["Ga", 0.6643, 0.3346, 0.616], ["Ga", 0.8342, 0.6675, 0.62], ["Ga", 0.8333, 0.165, 0.6164], ["N", 0.1656, 0.6661, 0.6025], ["N", 0.3331, 0.0018, 0.605], ["N", 0.1681, 0.168, 0.603], ["N", 0.3396, 0.5024, 0.6016], ["N", 0.506, 0.8385, 0.6026], ["N", 0.4976, 0.3315, 0.6034], ["N", 0.67, 0.6668, 0.6038], ["N", 0.833, 0.0007, 0.6028], ["N", 0.6675, 0.1683, 0.6038], ["N", 0.8325, 0.5029, 0.6034], ["N", 0.9988, 0.8353, 0.6048], ["N", 0.9998, 0.3344, 0.6033], ["Ga", 0.1666, 0.6665, 0.5598], ["Ga", 0.334, 0.0008, 0.5612], ["Ga", 0.1674, 0.1665, 0.5601], ["Ga", 0.3352, 0.5008, 0.5596], ["Ga", 0.5016, 0.8348, 0.5603], ["Ga", 0.499, 0.3332, 0.5604], ["Ga", 0.6671, 0.6665, 0.5608], ["Ga", 0.8329, 0.9998, 0.5601], ["Ga", 0.6661, 0.1662, 0.5607], ["Ga", 0.833, 0.5011, 0.5603], ["Ga", 0.999, 0.833, 0.561], ["Ga", 0.9997, 0.3335, 0.56], ["N", 0.0, 0.5, 0.5462], ["N", 0.1667, 0.8333, 0.5462], ["N", 0.0, 0.0, 0.5462], ["N", 0.1667, 0.3333, 0.5462], ["N", 0.3333, 0.6667, 0.5462], ["N", 0.3333, 0.1667, 0.5462], ["N", 0.5, 0.5, 0.5462], ["N", 0.6667, 0.8333, 0.5462], ["N", 0.5, 0.0, 0.5462], ["N", 0.6667, 0.3333, 0.5462], ["N", 0.8333, 0.6667, 0.5462], ["N", 0.8333, 0.1667, 0.5462], ["Ga", 0.0, 0.5, 0.5031], ["Ga", 0.1667, 0.8333, 0.5031], ["Ga", 0.0, 0.0, 0.5031], ["Ga", 0.1667, 0.3333, 0.5031], ["Ga", 0.3333, 0.6667, 0.5031], ["Ga", 0.3333, 0.1667, 0.5031], ["Ga", 0.5, 0.5, 0.5031], ["Ga", 0.6667, 0.8333, 0.5031], ["Ga", 0.5, 0.0, 0.5031], ["Ga", 0.6667, 0.3333, 0.5031], ["Ga", 0.8333, 0.6667, 0.5031], ["Ga", 0.8333, 0.1667, 0.5031], ["N", 0.1667, 0.6667, 0.4891], ["N", 0.3333, 1.0, 0.4891], ["N", 0.1667, 0.1667, 0.4891], ["N", 0.3333, 0.5, 0.4891], ["N", 0.5, 0.8333, 0.4891], ["N", 0.5, 0.3333, 0.4891], ["N", 0.6667, 0.6667, 0.4891], ["N", 0.8333, 1.0, 0.4891], ["N", 0.6667, 0.1667, 0.4891], ["N", 0.8333, 0.5, 0.4891], ["N", 0.0, 0.8333, 0.4891], ["N", 1.0, 0.3333, 0.4891], ["Ga", 0.1667, 0.6667, 0.446], ["Ga", 0.3333, 1.0, 0.446], ["Ga", 0.1667, 0.1667, 0.446], ["Ga", 0.3333, 0.5, 0.446], ["Ga", 0.5, 0.8333, 0.446], ["Ga", 0.5, 0.3333, 0.446], ["Ga", 0.6667, 0.6667, 0.446], ["Ga", 0.8333, 1.0, 0.446], ["Ga", 0.6667, 0.1667, 0.446], ["Ga", 0.8333, 0.5, 0.446], ["Ga", 0.0, 0.8333, 0.446], ["Ga", 1.0, 0.3333, 0.446], ["N", 0.0, 0.5, 0.4319], ["N", 0.1667, 0.8333, 0.4319], ["N", 0.0, 0.0, 0.4319], ["N", 0.1667, 0.3333, 0.4319], ["N", 0.3333, 0.6667, 0.4319], ["N", 0.3333, 0.1667, 0.4319], ["N", 0.5, 0.5, 0.4319], ["N", 0.6667, 0.8333, 0.4319], ["N", 0.5, 0.0, 0.4319], ["N", 0.6667, 0.3333, 0.4319], ["N", 0.8333, 0.6667, 0.4319], ["N", 0.8333, 0.1667, 0.4319], ["Ga", 0.0, 0.5, 0.3888], ["Ga", 0.1667, 0.8333, 0.3888], ["Ga", 0.0, 0.0, 0.3888], ["Ga", 0.1667, 0.3333, 0.3888], ["Ga", 0.3333, 0.6667, 0.3888], ["Ga", 0.3333, 0.1667, 0.3888], ["Ga", 0.5, 0.5, 0.3888], ["Ga", 0.6667, 0.8333, 0.3888], ["Ga", 0.5, 0.0, 0.3888], ["Ga", 0.6667, 0.3333, 0.3888], ["Ga", 0.8333, 0.6667, 0.3888], ["Ga", 0.8333, 0.1667, 0.3888], ["N", 0.1667, 0.6667, 0.3747], ["N", 0.3333, 1.0, 0.3747], ["N", 0.1667, 0.1667, 0.3747], ["N", 0.3333, 0.5, 0.3747], ["N", 0.5, 0.8333, 0.3747], ["N", 0.5, 0.3333, 0.3747], ["N", 0.6667, 0.6667, 0.3747], ["N", 0.8333, 1.0, 0.3747], ["N", 0.6667, 0.1667, 0.3747], ["N", 0.8333, 0.5, 0.3747], ["N", 0.0, 0.8333, 0.3747], ["N", 1.0, 0.3333, 0.3747], ["H", 0.3333, 1.0, 0.3523], ["H", 0.1667, 0.1667, 0.3523], ["H", 0.3333, 0.5, 0.3523], ["H", 0.5, 0.8333, 0.3523], ["H", 0.6667, 0.6667, 0.3523], ["H", 0.6667, 0.1667, 0.3523], ["H", 0.8333, 0.5, 0.3523], ["H", 0.0, 0.8333, 0.3523], ["H", 1.0, 0.3333, 0.3523], ["Ga", 0.9962, 0.4977, 0.0022], ["Ga", 0.1667, 0.8334, 0.0026], ["Ga", 0.9989, 0.9999, 0.9992], ["Ga", 0.1656, 0.3323, 0.9978], ["Ga", 0.3331, 0.6693, 0.0029], ["Ga", 0.3365, 0.1651, 0.0011], ["Ga", 0.498, 0.4957, 0.0006], ["Ga", 0.6624, 0.8245, 0.9973], ["Ga", 0.5006, 0.9984, 0.0026], ["Ga", 0.6678, 0.3333, 0.9975], ["Ga", 0.84, 0.6709, 0.0007], ["Ga", 0.8241, 0.161, 0.9961], ["N", 0.1631, 0.6643, 0.0156], ["N", 0.3333, 0.9993, 0.016], ["N", 0.1696, 0.1701, 0.0128], ["N", 0.3311, 0.4984, 0.0136], ["N", 0.5029, 0.8309, 0.0147], ["N", 0.5026, 0.3327, 0.0142], ["N", 0.6674, 0.6627, 0.0134], ["N", 0.8273, 0.9959, 0.0119], ["N", 0.6656, 0.1686, 0.0141], ["N", 0.8314, 0.4986, 0.0144], ["N", 0.0016, 0.836, 0.0157], ["N", 0.997, 0.3281, 0.0123], ["Ga", 0.1657, 0.6665, 0.058], ["Ga", 0.3334, 0.0003, 0.058], ["Ga", 0.167, 0.1673, 0.0564], ["Ga", 0.3326, 0.4988, 0.0569], ["Ga", 0.5015, 0.8334, 0.0574], ["Ga", 0.5013, 0.3333, 0.0569], ["Ga", 0.6671, 0.6667, 0.0566], ["Ga", 0.8318, 0.9994, 0.0556], ["Ga", 0.6674, 0.1681, 0.0567], ["Ga", 0.8322, 0.4995, 0.0571], ["Ga", 1.0, 0.8339, 0.0577], ["Ga", 0.9992, 0.3313, 0.0561], ["N", 0.0, 0.5, 0.0712], ["N", 0.1667, 0.8333, 0.0712], ["N", 0.0, 0.0, 0.0712], ["N", 0.1667, 0.3333, 0.0712], ["N", 0.3333, 0.6667, 0.0712], ["N", 0.3333, 0.1667, 0.0712], ["N", 0.5, 0.5, 0.0712], ["N", 0.6667, 0.8333, 0.0712], ["N", 0.5, 0.0, 0.0712], ["N", 0.6667, 0.3333, 0.0712], ["N", 0.8333, 0.6667, 0.0712], ["N", 0.8333, 0.1667, 0.0712], ["Ga", 0.0, 0.5, 0.1143], ["Ga", 0.1667, 0.8333, 0.1143], ["Ga", 0.0, 0.0, 0.1143], ["Ga", 0.1667, 0.3333, 0.1143], ["Ga", 0.3333, 0.6667, 0.1143], ["Ga", 0.3333, 0.1667, 0.1143], ["Ga", 0.5, 0.5, 0.1143], ["Ga", 0.6667, 0.8333, 0.1143], ["Ga", 0.5, 0.0, 0.1143], ["Ga", 0.6667, 0.3333, 0.1143], ["Ga", 0.8333, 0.6667, 0.1143], ["Ga", 0.8333, 0.1667, 0.1143], ["N", 0.1667, 0.6667, 0.1284], ["N", 0.3333, 1.0, 0.1284], ["N", 0.1667, 0.1667, 0.1284], ["N", 0.3333, 0.5, 0.1284], ["N", 0.5, 0.8333, 0.1284], ["N", 0.5, 0.3333, 0.1284], ["N", 0.6667, 0.6667, 0.1284], ["N", 0.8333, 1.0, 0.1284], ["N", 0.6667, 0.1667, 0.1284], ["N", 0.8333, 0.5, 0.1284], ["N", 0.0, 0.8333, 0.1284], ["N", 1.0, 0.3333, 0.1284], ["Ga", 0.1667, 0.6667, 0.1715], ["Ga", 0.3333, 1.0, 0.1715], ["Ga", 0.1667, 0.1667, 0.1715], ["Ga", 0.3333, 0.5, 0.1715], ["Ga", 0.5, 0.8333, 0.1715], ["Ga", 0.5, 0.3333, 0.1715], ["Ga", 0.6667, 0.6667, 0.1715], ["Ga", 0.8333, 1.0, 0.1715], ["Ga", 0.6667, 0.1667, 0.1715], ["Ga", 0.8333, 0.5, 0.1715], ["Ga", 0.0, 0.8333, 0.1715], ["Ga", 1.0, 0.3333, 0.1715], ["N", 0.0, 0.5, 0.1856], ["N", 0.1667, 0.8333, 0.1856], ["N", 0.0, 0.0, 0.1856], ["N", 0.1667, 0.3333, 0.1856], ["N", 0.3333, 0.6667, 0.1856], ["N", 0.3333, 0.1667, 0.1856], ["N", 0.5, 0.5, 0.1856], ["N", 0.6667, 0.8333, 0.1856], ["N", 0.5, 0.0, 0.1856], ["N", 0.6667, 0.3333, 0.1856], ["N", 0.8333, 0.6667, 0.1856], ["N", 0.8333, 0.1667, 0.1856], ["Ga", 0.0, 0.5, 0.2286], ["Ga", 0.1667, 0.8333, 0.2286], ["Ga", 0.0, 0.0, 0.2286], ["Ga", 0.1667, 0.3333, 0.2286], ["Ga", 0.3333, 0.6667, 0.2286], ["Ga", 0.3333, 0.1667, 0.2286], ["Ga", 0.5, 0.5, 0.2286], ["Ga", 0.6667, 0.8333, 0.2286], ["Ga", 0.5, 0.0, 0.2286], ["Ga", 0.6667, 0.3333, 0.2286], ["Ga", 0.8333, 0.6667, 0.2286], ["Ga", 0.8333, 0.1667, 0.2286], ["N", 0.1667, 0.6667, 0.2427], ["N", 0.3333, 1.0, 0.2427], ["N", 0.1667, 0.1667, 0.2427], ["N", 0.3333, 0.5, 0.2427], ["N", 0.5, 0.8333, 0.2427], ["N", 0.5, 0.3333, 0.2427], ["N", 0.6667, 0.6667, 0.2427], ["N", 0.8333, 1.0, 0.2427], ["N", 0.6667, 0.1667, 0.2427], ["N", 0.8333, 0.5, 0.2427], ["N", 0.0, 0.8333, 0.2427], ["N", 1.0, 0.3333, 0.2427], ["H", 0.3333, 1.0, 0.2652], ["H", 0.1667, 0.1667, 0.2652], ["H", 0.3333, 0.5, 0.2652], ["H", 0.5, 0.8333, 0.2652], ["H", 0.6667, 0.6667, 0.2652], ["H", 0.6667, 0.1667, 0.2652], ["H", 0.8333, 0.5, 0.2652], ["H", 0.0, 0.8333, 0.2652], ["H", 1.0, 0.3333, 0.2652], ["O", 0.4221, 0.8958, 0.7284], ["O", 0.8949, 0.9342, 0.7084], ["N", 0.5276, 0.159, 0.9155], ["O", 0.127, 0.2664, 0.7844], ["O", 0.817, 0.3239, 0.7092], ["Ti", 0.8114, 0.6488, 0.7783], ["Ti", 0.3434, 0.7051, 0.896], ["Al", 0.4554, 0.0368, 0.8825], ["O", 0.0977, 0.5992, 0.7075], ["O", 0.8303, 0.6575, 0.663], ["O", 0.3362, 0.539, 0.9186], ["O", 0.3457, 0.0856, 0.8663], ["Al", 0.0185, 0.3039, 0.8101], ["Ti", 0.5311, 0.6083, 0.9338], ["N", 0.4695, 0.954, 0.7918], ["O", 0.1967, 0.9865, 0.9187], ["O", 0.3253, 0.5279, 0.7041], ["Al", 0.998, 0.8964, 0.7369], ["O", 0.5379, 0.7388, 0.8959], ["O", 0.593, 0.8173, 0.7631], ["O", 0.7211, 0.835, 0.657], ["O", 0.1417, 0.5905, 0.9076], ["Ti", 0.0122, 0.6681, 0.68], ["O", 0.4721, 0.9703, 0.9634], ["O", 0.0403, 0.3731, 0.7413], ["O", 0.8973, 0.5413, 0.755], ["O", 0.8883, 0.6832, 0.9613], ["O", 0.3817, 0.1643, 0.9611], ["O", 0.5567, 0.6302, 0.8357], ["O", 0.857, 0.5213, 0.9044], ["Al", 0.7277, 0.5485, 0.8846], ["Ti", 0.9395, 0.1617, 0.8788], ["Al", 0.1997, 0.5243, 0.7289], ["O", 0.5025, 0.3927, 0.7171], ["Al", 0.5776, 0.734, 0.8003], ["O", 0.3492, 0.6616, 0.6537], ["O", 0.0064, 0.0554, 0.6568], ["Al", 0.1622, 0.1971, 0.672], ["Ti", 0.9591, 0.4305, 0.8883], ["O", 0.1154, 0.2161, 0.7072], ["Ti", 0.534, 0.0168, 0.6973], ["O", 0.1678, 0.734, 0.8143], ["Al", 0.4643, 0.5305, 0.7254], ["O", 0.3907, 0.6625, 0.7983], ["Ti", 0.9412, 0.8822, 0.8799], ["O", 0.0638, 0.8147, 0.7662], ["Al", 0.8363, 0.9984, 0.6769], ["O", 0.9906, 0.501, 0.9595], ["O", 0.8086, 0.9599, 0.8771], ["Ti", 0.3498, 0.983, 0.9408], ["Al", 0.6749, 0.6695, 0.6753], ["O", 0.8916, 0.3249, 0.7906], ["Ti", 0.8108, 0.3148, 0.6719], ["O", 0.6363, 0.1837, 0.8182], ["Al", 0.5329, 0.1395, 0.7848], ["Ti", 0.6498, 0.7993, 0.8637], ["O", 0.7101, 0.4552, 0.7982], ["Ti", 0.5051, 0.2991, 0.9345], ["O", 0.5076, 0.1801, 0.7021], ["O", 0.4703, 0.4617, 0.96], ["N", 0.6894, 0.3589, 0.9547], ["O", 0.1986, 0.3561, 0.6548], ["Al", 0.2407, 0.1099, 0.8907], ["O", 0.3666, 0.877, 0.9064], ["O", 0.7618, 0.7155, 0.8698], ["O", 0.6958, 0.9819, 0.7029], ["Ti", 0.0869, 0.8372, 0.8178], ["Al", 0.0455, 0.8764, 0.9433], ["O", 0.6133, 0.7496, 0.9586], ["Al", 0.5834, 0.9988, 0.8254], ["O", 0.1329, 0.7878, 0.6563], ["O", 0.0933, 0.3334, 0.8938], ["O", 0.6543, 0.3313, 0.6579], ["N", 0.6492, 0.4291, 0.8523], ["O", 0.1855, 0.0283, 0.8101], ["Al", 0.4988, 0.3201, 0.6782], ["N", 0.5039, 0.9923, 0.6606], ["O", 0.8903, 0.7294, 0.8108], ["Ti", 0.1619, 0.5299, 0.9446], ["O", 0.8306, 0.8005, 0.7547], ["Al", 0.3472, 0.5177, 0.6668], ["O", 0.655, 0.8838, 0.8237], ["O", 0.2243, 0.6609, 0.7554], ["O", 0.9317, 0.8045, 0.9128], ["O", 0.8325, 0.1626, 0.6588], ["O", 0.8579, 0.079, 0.7507], ["Ti", 0.8574, 0.3528, 0.7533], ["Al", 0.5151, 0.2568, 0.7362], ["Ti", 0.0402, 0.1932, 0.7437], ["O", 0.3244, 0.2005, 0.6609], ["O", 0.5506, 0.9813, 0.8621], ["O", 0.1117, 0.0682, 0.7526], ["O", 0.1792, 0.8543, 0.9623], ["Al", 0.7096, 0.2113, 0.9325], ["O", 0.6087, 0.5116, 0.9134], ["Al", 0.227, 0.3506, 0.9186], ["O", 0.9555, 0.4837, 0.6573], ["Ti", 0.7357, 0.8922, 0.7338], ["O", 0.7829, 0.1501, 0.9576], ["O", 0.2974, 0.6667, 0.963], ["Ti", 0.0777, 0.6876, 0.7435], ["Ti", 0.4211, 0.822, 0.7637], ["O", 0.3193, 0.6833, 0.8584], ["O", 0.3381, 0.4885, 0.7541], ["O", 0.6218, 0.6825, 0.7122], ["Ti", 0.7528, 0.3741, 0.8298], ["O", 0.6265, 0.6133, 0.785], ["N", 0.4073, 0.1839, 0.7688], ["Ti", 0.5656, 0.4811, 0.8204], ["O", 0.6578, 0.2439, 0.7553], ["O", 0.1681, 0.4662, 0.8158], ["Al", 0.2941, 0.4579, 0.7915], ["O", 0.3787, 0.3701, 0.8074], ["Ti", 0.2473, 0.165, 0.7849], ["Al", 0.2546, 0.6465, 0.823], ["O", 0.0259, 0.7807, 0.7129], ["O", 0.946, 0.1977, 0.8406], ["O", 0.3259, 0.2738, 0.9101], ["N", 0.5124, 0.5025, 0.6611], ["O", 0.9218, 0.4454, 0.8494], ["O", 0.1602, 0.359, 0.9553], ["N", 0.8326, 0.2519, 0.8983], ["Al", 0.8492, 0.5257, 0.9444], ["O", 0.0523, 0.8439, 0.8559], ["O", 0.0104, 0.9939, 0.9605], ["O", 0.0689, 0.0845, 0.8822]]}, "definitions": "The barrier for holes is the channel's valence edge less the insulator's, and that for electrons is the insulator's conduction edge less the channel's. By our own rule, the glass's valence edge passes over one filled level for every 20 anions, which in oxides usually puts it 0.2 to 0.7 eV under the highest, and with nitrogen can put it further. Its conduction edge passes over up to as many empty levels that are spread over fewer than ten atoms.", "run_times": ["r²SCAN and HSE06 on the channel's crystal (4 atoms): 11 s on 16 vCPUs (Intel Xeon).", "melt, quench and vibrations of the glass with PET-MAD, 6 runs (112 atoms): 2,227 to 2,305 s each on 4 vCPUs (AMD EPYC).", "r²SCAN relaxation of the glass in the DFT code, 6 runs (112 atoms): 220 to 938 s each on 16 vCPUs (AMD EPYC).", "levels of the glass in the DFT code, once with HSE06 and twice with dielectric-dependent PBE0, 6 runs (112 atoms): 280 to 652 s each on 16 vCPUs (AMD EPYC).", "melt and quench of the insulator on the channel with PET-MAD, 10 runs (294 atoms): 1,378 to 2,989 s each on 16 vCPUs (AMD EPYC).", "r²SCAN relaxation of the stack in the DFT code, 10 runs (384 atoms): 382 to 1,257 s each on 16 vCPUs (AMD EPYC, Intel Xeon)."]}